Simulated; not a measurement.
{"formula": "Y2Ni4PdGa3", "space_group": "P-4m2", "property": "optical response and colour of a metal", "method": {"name": "r²SCAN", "program": "dft", "known_error": "In our tests on 21 metals, its reflectance near 633 nm missed the measured one by 4 percentage points in the median, but by 19 to 28 in copper, TiN and AuAl₂, and in an earlier test by 38 in VN."}, "notes": ["The spectrum is that of independent particles, without local fields or spin–orbit coupling. The free electrons' damping isn't calculated, but taken as 0.1 eV. The transitions between bands are smeared by 0.1 eV, and their lifetimes, which would smooth peaks and dips, are left out.", "A reflectance is a flat surface's at normal incidence, and the colour is that of its mirror reflection in daylight. They and ε are means over polarisations. The film is free-standing and has that mean ε, and the sunlight is AM1.5G. The sphere is far smaller than the wavelength, and a value for a range is a mean over photon energy.", "The lowest plasmon is taken as the first energy at which ε₁ rises through zero with an ε₂ under 2, or under 5 if that zero is sharp. The strongest peak of energy loss can lie far higher. Over 8 eV ε₁ often grazes zero, so the plasmon can be many eV wide, and another zero could have counted. Its energy hasn't been tested against measurement."], "values": {"unscreened_plasma_energy_of_free_electrons_eV": 4.07, "least_unscreened_plasma_energy_over_polarisations_eV": 3.14, "polarisation_of_plasmon_and_onset": "across c", "lowest_plasmon_eV": 14.27, "interband_onset_eV": null, "reflectance_percent": {"450 nm": 56, "550 nm": 56, "633 nm": 59, "650 nm": 59}, "permittivity_at_633_nm": {"ε1": -5.9, "ε2": 17}, "interband_ε2": {"0.5 eV": 99, "0.75 eV": 61, "1 eV": 35, "1.25 eV": 26, "1.5 eV": 21, "2 eV": 17, "3 eV": 11, "5 eV": 6.0}, "plasmonic_quality_−ε1/ε2_at_633_nm": 0.34, "colour_CIELAB": {"L*": 80, "a*": 1, "b*": 1, "C*": 2}, "sunlight_absorbed_by_an_opaque_piece_percent": 36, "daylight_through_a_10_nm_film_percent": 27, "width_of_hyperbolic_range_eV": 0.0, "absorption_of_a_small_sphere_in_water_um2_per_um3": {"400 to 700 nm": 19, "700 to 1350 nm": 5.4}, "mean_interband_ε2_from_800_to_2500_nm": 43}, "structure": {"cell": {"a": 3.852, "c": 10.737}, "sites": [["Y", "2g", 0, 0.5, 0.2558], ["Ni", "1a", 0, 0, 0], ["Ni", "1b", 0.5, 0.5, 0], ["Ni", "2g", 0, 0.5, 0.6502], ["Pd", "1c", 0.5, 0.5, 0.5], ["Ga", "1d", 0, 0, 0.5], ["Ga", "2g", 0, 0.5, 0.8706]], "relaxed_in": "r²SCAN", "starting_structure": "a calculated one from the Alexandria database"}, "ground_state": {"method": "r²SCAN", "program": "dft", "energy_above_hull_meV_per_atom": 79, "magnetic_order": "none"}, "notes_on_the_results": {"notes": ["The free electrons' plasma energy is 4.07 eV (4.5 across c and 3.1 along c). The plasmon is given for light polarised across c, where the crystal conducts best. With the transitions between bands, the lowest plasmon lies at 14.27 eV, where that polarisation's ε₁ rises through zero and ε₂, with the free electrons' part, is 0.88.", "For light polarised across c, the ε₂ of the transitions between bands is already over 1 at 0.3 eV, the lowest energy that is looked at, so no onset is given. A clear window, in which it stays under 1 just above the plasmon, is looked for only where the plasmon lies under 5 eV.", "The absorption of a small sphere of it in water has no strong, clear peak between 0.5 and 5 eV, but rises to 78 μm² per μm³ by 5 eV. The sphere's plasmon needs ε₁ near −3.5 and a small ε₂.", "From 3.54 eV to 3.72 eV, ε₁ is negative for one polarisation and positive for another, and that is the widest of several such stretches. But to count as hyperbolic it has to be larger in size than ε₂ in both, and no such range is 0.05 eV wide. Within that stretch it comes nearest at 3.64 eV, where ε is −2.2 + 6.3i across c and 0.92 + 8.4i along c."]}, "run_times": {"this_property": ["r²SCAN single point with independent-particle optics (10 atoms, 384 k-points, 192-point k-mesh for the optics, 163 bands, k·p interpolation between the k-points): 3.3 min on 4 vCPUs (Intel Xeon)."]}}